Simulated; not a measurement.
{"formula": "C13H28N2O13", "space_group": "P1", "property": "spin–orbit splittings at the band edges", "method": {"name": "r²SCAN with spin–orbit coupling", "program": "dft", "known_error": "In our tests on 11 semiconductors with no atom heavier than tellurium, r²SCAN's split-off energies were typically 5% under the measured ones (in Carrier and Wei, arXiv:cond-mat/0403409), while its gaps are usually too narrow, and its spin splittings have had only one test against measurement (Sakano et al., arXiv:1205.3005)."}, "notes": ["The bands, and so the gap, were made self-consistent with spin–orbit coupling, with no atom moved.", "Coordinates of k are in the reciprocal axes of the conventional cell.", "The remaining notes are on the crystal's structure and ground state.", "In a crystal of molecules, the gap in r²SCAN+rVV10 was typically 35 to 45% narrower than by G₀W₀ in our tests."], "values": {"r²SCAN_gap_without_the_coupling_eV": 5.75, "r²SCAN_gap_with_the_coupling_eV": 5.75, "valence_top_at": "zone-boundary point k = (0.5, 0, 0)", "conduction_bottom_at": "zone-boundary point k = (0, 0.5, 0.5)", "valence_spin_splitting_meV": 0, "valence_spin_splitting_coefficient_α_eV_Å": "under 0.05", "conduction_spin_splitting_meV": 0, "conduction_spin_splitting_coefficient_α_eV_Å": "under 0.05"}, "structure": {"cell": {"a": 4.646, "b": 7.429, "c": 12.923, "alpha": 87.67, "beta": 86.57, "gamma": 77.29}, "sites": [["C", "1a", 0, 0, 0], ["C", "1a", 0.0086, 0.8509, 0.3968], ["C", "1a", 0.0381, 0.6022, 0.5373], ["C", "1a", 0.1437, 0.7053, 0.2337], ["C", "1a", 0.1647, 0.8408, 0.0645], ["C", "1a", 0.182, 0.5116, 0.1917], ["C", "1a", 0.1971, 0.6559, 0.0134], ["C", "1a", 0.3518, 0.5046, 0.0866], ["C", "1a", 0.5409, 0.2239, 0.7267], ["C", "1a", 0.7207, 0.0969, 0.5582], ["C", "1a", 0.8332, 0.1774, 0.4568], ["C", "1a", 0.8533, 0.0481, 0.3672], ["C", "1a", 0.8791, 0.7914, 0.5004], ["H", "1a", -0.0261, 0.068, 0.2189], ["H", "1a", 0.0578, 0.1965, 0.4683], ["H", "1a", 0.0386, 0.5049, 0.4763], ["H", "1a", 0.0703, 0.6879, 0.771], ["H", "1a", 0.1292, 0.0149, 0.9275], ["H", "1a", 0.2202, 0.2838, 0.2752], ["H", "1a", 0.2113, 0.2814, 0.0472], ["H", "1a", 0.2461, 0.8438, 0.4021], ["H", "1a", 0.3391, 0.9214, 0.724], ["H", "1a", 0.3349, 0.6553, 0.9412], ["H", "1a", 0.3619, 0.7341, 0.2473], ["H", "1a", 0.3716, 0.7365, 0.6639], ["H", "1a", 0.3854, 0.8625, 0.0797], ["H", "1a", 0.4666, 0.5054, 0.5244], ["H", "1a", 0.4758, 0.3237, 0.8727], ["H", "1a", 0.4891, 0.0878, 0.5529], ["H", "1a", 0.5722, 0.5278, 0.0976], ["H", "1a", 0.5702, 0.3606, 0.3659], ["H", "1a", 0.6283, 0.0449, 0.346], ["H", "1a", 0.6465, 0.7878, 0.4918], ["H", "1a", 0.7284, 0.6938, 0.7689], ["H", "1a", 0.7386, 0.2256, 0.054], ["H", "1a", 0.7887, 0.3673, 0.8043], ["H", "1a", 0.7888, 0.9717, 0.9804], ["H", "1a", 0.9045, 0.6215, 0.9179], ["H", "1a", 0.9467, 0.2221, 0.6577], ["H", "1a", 0.9199, 0.5611, 0.6069], ["H", "1a", 0.9611, 0.4859, 0.1835], ["O", "1a", -0.0036, 0.8381, 0.161], ["O", "1a", 0.0027, 0.125, 0.2834], ["O", "1a", 0.3086, 0.1654, 0.7263], ["O", "1a", 0.3316, 0.6062, 0.5607], ["O", "1a", 0.3367, 0.3784, 0.2622], ["O", "1a", 0.3784, 0.7867, 0.7328], ["O", "1a", 0.3952, 0.3295, 0.0404], ["O", "1a", 0.6482, 0.3516, 0.4354], ["O", "1a", 0.8991, 0.9182, 0.5779], ["O", "1a", 0.9172, 0.6203, 0.7932], ["O", "1a", 0.9179, 0.6225, 0.9943], ["O", "1a", 0.9497, 0.1643, 0.0578], ["O", "1a", 0.967, 0.7197, 0.3245], ["N", "1a", 0.614, 0.3057, 0.8088], ["N", "1a", 0.7385, 0.2105, 0.6425]], "relaxed_in": "r²SCAN+rVV10", "starting_structure": "a measured one from the Crystallography Open Database"}, "ground_state": {"method": "r²SCAN+rVV10", "program": "dft", "energy_above_hull_meV_per_atom": 182, "magnetic_order": "none"}, "notes_on_the_results": {"notes": ["Without the coupling, neither edge is a threefold level that lies clear of the other bands, so no split-off energy is given.", "Spins at the valence edge: the band's two branches lie within 1 meV of each other. Near the zone-boundary point k = (0.5, 0, 0) they have no splitting that is linear in k, or one with a coefficient under 0.05 eV Å. The fit gives about 0.005, which is too small to be resolved here.", "Spins at the conduction edge: the band's two branches lie within 1 meV of each other. Near the zone-boundary point k = (0, 0.5, 0.5) they have no splitting that is linear in k, or one with a coefficient under 0.05 eV Å."]}, "run_times": {"this_property": ["r²SCAN single point, 2 runs (56 atoms): 10 s (24 k-points) and 26 s (96 k-points) on 16 vCPUs (AMD EPYC).", "r²SCAN single point with band energies, 3 runs (56 atoms, 24 k-points): from 11 s (bands at 15 k-points) to 40 s (bands at 108 k-points) on 16 vCPUs (AMD EPYC), summing to 75 s.", "r²SCAN+SOC single point with band energies (56 atoms, 24 k-points, with a search for the band edges over many further k-points): 1.8 min on 16 vCPUs (AMD EPYC).", "Together these used 58 vCPU-minutes."]}}